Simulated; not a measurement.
{"formula": "Ni3V2O8", "space_group": "Cmce", "property": "the elastic constants, and the bulk, shear and Young's moduli", "method": {"name": "small strains, starting from the crystal as relaxed in rVV10", "program": "VASP 6.6.1", "run_in": "rVV10", "as_run": ["VASP strained the relaxed crystal, in rVV10."], "in_general": "The cell is strained slightly along each independent direction, its atoms are relaxed, and the elastic constants are read from the stresses, in the ground state's own method and magnetic order. The moduli are Hill's means for a dense polycrystal at 0 K. They say how a perfect crystal gives at first, and nothing of when it yields or breaks. Our DFT code, VASP or ABINIT gives the forces and stresses, and our own scripts fit the constants to them. Outside our DFT code they also relax the atoms, and they correct VASP's stress for its cutoff."}, "notes": ["VASP strained the relaxed crystal, in rVV10."], "structure": {"cell": {"a": 5.946, "b": 11.505, "c": 8.273}, "sites": [["Ni", "4a", 0, 0, 0], ["Ni", "8e", 0.25, 0.1307, 0.25], ["V", "8f", 0, 0.1249, 0.6182], ["O", "8f", 0, -0.0002, 0.2459], ["O", "8f", 0, 0.2475, 0.2325], ["O", "16g", 0.2375, 0.1188, 0.4972]], "relaxed_in": "rVV10", "starting_structure": "a measured one from the Crystallography Open Database"}, "values": {"bulk_modulus_in_GPa": 134, "shear_modulus_in_GPa": 62, "Young's_modulus_in_GPa": 162}, "notes_on_the_results": {"notes": ["Elastic constants in GPa (atoms relaxed under strains of about 1%, x along a and y in the plane of a and b, averaged over magnetic domains): C₁₁ = 210, C₁₂ = 91.8, C₁₃ = 90.3, C₂₂ = 229, C₂₃ = 92.0, C₃₃ = 215, C₄₄ = 57.8, C₅₅ = 67.4, C₆₆ = 60.9.", "A polycrystal, by Hill's mean: bulk modulus 134 GPa, shear modulus 62.5 GPa, Young's modulus 162 GPa, Poisson's ratio 0.30."]}, "run_times": {"this_calculation": ["The learned potential PET-OMat, finite-difference Hessian to precondition DFT's relaxation, 9 runs (26 atoms): 14 to 17 s each on 4 vCPUs (AMD EPYC), summing to 2.3 min.", "VASP, rVV10 relaxation in a fixed cell for the elastic constants, 9 runs (26 atoms, 72 k-points, spin-polarised): from 11 min (2 steps) to 49 min (7 steps) on 32 vCPUs, summing to 3.6 h.", "Together these used 116 vCPU-hours."]}}